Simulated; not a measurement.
{"material": "amorphous SiO₂/largely crystalline HfO₂ with an oxide layer of 75% Te and 25% Zr", "family": "dipole layers between amorphous silica and largely crystalline hafnia", "design": {"dopant": "Te", "codopant": "Zr", "share": 25}, "added_cations_1e14_per_cm2": {"Te": 5.44, "Zr": 1.81}, "method": "Learned potentials made this structure. NEP89 quenched the two films, and PET-MAD relaxed them, and then, with every mass set to 25 u, melted the middle of the stack at 5000 K, held it at 3200 K for 4.5 ps, cooled it to 1400 K in 9 ps and then to 100 K, and relaxed it. r²SCAN at 500 eV (PAW, Γ point, dipole correction) then relaxed it for up to 12 steps, towards 0.12 eV/Å. Atoms tagged 0 stayed where the potentials put them, and those tagged 2 moved as one body. The undoped stacks' and crystalline oxides' values were calculated beforehand in the DFT code, with the same PAW files. A threshold shift is the vacuum step of a blank, which is the same stack with a layer of HfO₂, less this stack's.", "check_against_measurements": "This method missed its check: for six elements, differences between mean shifts were 0.32 V off, where 0.25 was allowed and predicting no change gives 0.44. That supports a large change's direction, and not its size. The other quantities are unchecked. No measured shift was compared for Te. No measured shift was compared for Zr.", "limits": "There is no silicon channel, gate metal or fixed charge, and the layer was put at the interface by hand. The potentials have no explicit long-range electrostatics. PET-MAD's energies favour large dipoles more than r²SCAN's do, so it probably exaggerates differences between layers. The slab's free faces can set its gap. The melt's height is fixed by an assumed volume for each oxide, which the added thickness mostly repeats.", "note": "This is one small glass. Its step scatters from glass to glass by 0.6 to 1.2 V, depending on the layer, so only the mean of many is a prediction. A state's shares are as the DFT code divides it among the atoms, and another division would give other shares.", "zero_of_the_shifts": "The blank only adds HfO₂ to HfO₂, which should shift nothing, yet its vacuum step lies 0.26 ± 0.05 V from that of the stack with no layer, for an unknown cause. So the zero of these shifts is unsure by about that much, and those from the blank were mostly more negative than the measured ones.", "threshold_shift_of_all_cells_V": {"mean": -0.697, "standard_error": 0.067, "cells": 126, "mean_from_the_stack_with_no_layer": -0.439}, "r2SCAN": {"vacuum_step_hafnia_less_silica_eV": -2.918, "slab_gap_eV": 0.849, "highest_filled_state_shares": {"O": 0.93, "Si": 0.07, "Hf": 0.0, "Te": 0.0, "Zr": 0.0}, "lowest_empty_state_shares": {"O": 0.42, "Si": 0.0, "Hf": 0.14, "Te": 0.42, "Zr": 0.02}, "threshold_shift_V": 2.17, "largest_force_left_eV_per_angstrom": 0.096, "dopants": {"Te": {"effective_coordination_number": 3.19, "oxygen_bond_angstrom": 1.908, "share_of_its_oxygens_on_Si": 0.26, "share_of_its_oxygens_on_Hf": 0.42}, "Zr": {"effective_coordination_number": 5.01, "oxygen_bond_angstrom": 2.066, "share_of_its_oxygens_on_Si": 0.18, "share_of_its_oxygens_on_Hf": 0.36}}, "Si_O_Si_bridges": 43, "oxygens_on_one_Si": 10, "O_O_bonds": 0}, "structure_from_the_learned_potentials": {"cell_angstrom": [10.5, 10.5, 30.0], "elements": "O Si Si O Si Si O O O O O O O O Si Si O Si O O Si O Si O O O O O O O O O Si Si Si Si O Si O O O O O O O O O Si Si Si O O Si O Si Si Si O O Si O Si O O O O O O O O Si O O O O Hf O Hf Hf O O Hf O O Hf O O O O O O O O O Hf O O O O Hf Hf O Hf Hf Hf O O Hf O Hf O O Hf Hf Hf O Hf O Hf Hf O Hf O O O O O O O O O O O O Hf O O Hf O O Hf Hf O O Te O O O O Te Zr O Te O O Te O O O O O Te O O Zr Te O O", "tags": "001111010100100111101010100001111000001110011111100001000101111000001001212112212111211222221112121212211222212222211212111111122121111222211212111111111111111111111111", "positions_angstrom": [[3.792, 8.636, 7.763], [7.759, 6.128, 6.03], [9.851, 1.074, 9.548], [6.66, 9.838, 14.724], [0.151, 8.593, 9.095], [4.792, 9.956, 10.904], [2.529, 9.743, 5.834], [4.067, 5.319, 9.939], [0.84, 8.974, 7.638], [9.574, 7.356, 9.088], [9.82, 1.981, 8.166], [0.315, 0.647, 6.146], [4.682, 6.508, 12.264], [5.934, 2.507, 5.74], [5.158, 8.145, 8.505], [7.941, 0.252, 14.433], [6.476, 5.297, 10.962], [3.175, 1.254, 9.182], [9.426, 5.182, 14.894], [5.305, 6.587, 8.122], [0.893, 1.436, 12.071], [7.894, 6.068, 7.641], [4.912, 5.245, 11.312], [7.062, 10.428, 5.694], [6.51, 3.0, 9.755], [6.581, 5.103, 5.582], [7.075, 1.338, 7.892], [5.059, 8.904, 5.457], [7.426, 7.683, 5.621], [5.064, 8.538, 10.049], [4.713, 9.748, 12.451], [6.027, 0.461, 10.376], [7.44, 4.083, 10.505], [0.003, 4.905, 6.169], [1.467, 10.311, 6.919], [2.9, 5.617, 5.963], [6.392, 8.9, 7.762], [5.436, 4.038, 6.048], [2.114, 2.443, 12.357], [4.257, 3.885, 11.943], [8.63, 1.427, 10.575], [0.161, 3.307, 6.016], [8.515, 2.015, 5.843], [9.898, 5.462, 12.034], [1.047, 5.325, 16.919], [0.678, 1.372, 10.455], [2.906, 2.736, 9.86], [8.534, 1.993, 12.112], [6.087, 1.529, 9.161], [7.073, 1.446, 6.274], [10.377, 5.223, 7.768], [4.625, 1.343, 8.472], [3.629, 8.592, 6.127], [8.671, 4.767, 9.704], [6.535, 8.962, 6.123], [9.963, 1.967, 6.546], [4.356, 5.309, 8.387], [1.908, 4.879, 11.301], [9.2, 5.596, 5.448], [2.779, 3.491, 11.303], [3.366, 0.109, 10.307], [5.818, 8.764, 15.557], [9.813, 9.964, 9.369], [1.372, 5.433, 5.495], [4.016, 4.548, 5.376], [2.956, 5.472, 7.589], [5.168, 4.098, 7.663], [2.117, 0.875, 7.993], [7.602, 1.234, 13.19], [3.246, 7.139, 5.556], [9.157, 5.873, 8.621], [2.54, 3.942, 19.027], [4.262, 7.489, 24.624], [6.067, 8.964, 19.08], [0.764, 10.303, 24.579], [5.936, 5.252, 20.448], [4.156, 1.095, 20.719], [0.764, 3.684, 23.089], [4.264, 8.935, 23.102], [3.029, 6.953, 15.952], [6.016, 5.098, 22.607], [4.328, 2.541, 19.36], [7.957, 3.57, 17.187], [0.221, 2.661, 17.26], [4.263, 3.683, 23.091], [7.805, 9.68, 21.013], [0.716, 1.234, 20.68], [6.015, 10.348, 22.617], [0.763, 5.049, 24.564], [7.761, 10.303, 24.578], [7.766, 5.05, 24.564], [2.514, 5.097, 22.608], [0.826, 9.184, 20.961], [9.068, 8.657, 19.057], [2.41, 5.373, 20.52], [7.761, 2.245, 24.62], [6.795, 7.912, 16.519], [7.761, 7.49, 24.622], [10.276, 7.529, 13.313], [6.012, 6.345, 24.194], [7.398, 7.499, 18.361], [4.261, 2.243, 24.622], [0.764, 8.937, 23.104], [9.686, 10.271, 20.39], [0.799, 2.712, 19.292], [2.514, 2.569, 22.807], [9.514, 7.822, 22.812], [7.763, 8.936, 23.103], [9.512, 10.349, 22.622], [5.946, 10.364, 20.547], [6.012, 7.822, 22.811], [2.512, 10.35, 22.62], [9.512, 6.344, 24.194], [9.512, 1.102, 24.203], [2.513, 6.345, 24.194], [2.448, 1.451, 18.843], [9.97, 0.808, 16.952], [0.763, 2.245, 24.619], [9.518, 5.438, 20.57], [6.012, 1.098, 24.201], [0.696, 6.425, 20.328], [2.386, 0.01, 20.449], [4.649, 9.451, 16.467], [0.811, 3.945, 20.982], [9.641, 4.112, 19.064], [4.274, 3.906, 20.972], [7.728, 3.905, 20.896], [9.512, 2.57, 22.808], [4.267, 10.301, 24.576], [4.2, 9.105, 20.961], [4.264, 5.049, 24.564], [5.856, 3.895, 18.959], [3.192, 9.516, 18.674], [9.142, 1.355, 19.039], [7.73, 2.915, 19.041], [9.514, 5.097, 22.606], [6.011, 2.57, 22.808], [7.762, 3.684, 23.089], [2.514, 7.823, 22.812], [9.848, 9.034, 16.402], [4.335, 7.857, 19.319], [2.513, 1.1, 24.202], [7.759, 6.4, 20.199], [0.763, 7.489, 24.623], [3.342, 0.226, 17.13], [4.631, 1.512, 17.521], [2.364, 7.174, 13.279], [0.481, 10.116, 18.443], [4.204, 6.457, 20.777], [8.894, 6.219, 13.409], [1.117, 6.634, 11.753], [1.125, 10.441, 12.688], [2.878, 5.436, 17.081], [9.124, 6.498, 17.658], [8.382, 0.967, 15.816], [3.906, 6.42, 14.046], [10.034, 2.038, 12.724], [5.14, 7.774, 14.452], [2.825, 6.558, 18.628], [0.72, 0.635, 15.392], [9.193, 9.838, 13.87], [0.534, 9.56, 14.294], [1.103, 8.041, 10.314], [5.684, 6.465, 18.695], [9.595, 4.586, 16.853], [0.061, 8.175, 17.921], [7.944, 3.482, 11.93], [6.376, 1.504, 19.562]]}, "structure_after_r2SCAN": {"cell_angstrom": [10.5, 10.5, 30.0], "elements": "O Si Si O Si Si O O O O O O O O Si Si O Si O O Si O Si O O O O O O O O O Si Si Si Si O Si O O O O O O O O O Si Si Si O O Si O Si Si Si O O Si O Si O O O O O O O O Si O O O O Hf O Hf Hf O O Hf O O Hf O O O O O O O O O Hf O O O O Hf Hf O Hf Hf Hf O O Hf O Hf O O Hf Hf Hf O Hf O Hf Hf O Hf O O O O O O O O O O O O Hf O O Hf O O Hf Hf O O Te O O O O Te Zr O Te O O Te O O O O O Te O O Zr Te O O", "tags": "001111010100100111101010100001111000001110011111100001000101111000001001212112212111211222221112121212211222212222211212111111122121111222211212111111111111111111111111", "positions_angstrom": [[3.792, 8.636, 7.763], [7.759, 6.128, 6.03], [9.861, 1.074, 9.537], [6.578, 10.012, 14.704], [0.156, 8.595, 9.081], [4.782, 9.921, 10.946], [2.529, 9.743, 5.834], [4.067, 5.314, 9.944], [0.84, 8.974, 7.638], [9.588, 7.346, 9.118], [9.82, 1.981, 8.166], [0.315, 0.647, 6.146], [4.748, 6.494, 12.274], [5.934, 2.507, 5.74], [5.158, 8.145, 8.505], [7.894, 0.357, 14.393], [6.489, 5.3, 10.934], [3.181, 1.234, 9.188], [9.339, 5.456, 14.846], [5.305, 6.587, 8.122], [0.907, 1.438, 12.05], [7.894, 6.068, 7.641], [4.932, 5.229, 11.299], [7.062, 10.428, 5.694], [6.51, 2.978, 9.771], [6.581, 5.103, 5.582], [7.075, 1.338, 7.892], [5.059, 8.904, 5.457], [7.426, 7.683, 5.621], [5.056, 8.519, 10.05], [4.7, 9.695, 12.468], [6.017, 0.436, 10.376], [7.443, 4.08, 10.475], [0.003, 4.905, 6.169], [1.467, 10.311, 6.919], [2.9, 5.617, 5.963], [6.392, 8.9, 7.762], [5.436, 4.038, 6.048], [2.15, 2.409, 12.362], [4.303, 3.868, 11.95], [8.649, 1.449, 10.565], [0.161, 3.307, 6.016], [8.515, 2.015, 5.843], [9.99, 5.458, 12.049], [0.946, 5.556, 16.943], [0.69, 1.376, 10.442], [2.922, 2.727, 9.872], [8.563, 2.047, 12.08], [6.085, 1.5, 9.166], [7.073, 1.446, 6.274], [10.377, 5.223, 7.768], [4.625, 1.343, 8.472], [3.629, 8.592, 6.127], [8.683, 4.764, 9.699], [6.535, 8.962, 6.123], [9.963, 1.967, 6.546], [4.356, 5.309, 8.387], [1.977, 4.877, 11.364], [9.2, 5.596, 5.448], [2.822, 3.47, 11.317], [3.361, 0.098, 10.314], [5.769, 8.902, 15.502], [9.819, 9.961, 9.384], [1.372, 5.433, 5.495], [4.016, 4.548, 5.376], [2.956, 5.472, 7.589], [5.168, 4.098, 7.663], [2.117, 0.875, 7.993], [7.596, 1.319, 13.141], [3.246, 7.139, 5.556], [9.157, 5.873, 8.621], [2.469, 4.174, 18.987], [4.175, 7.772, 24.562], [5.996, 9.204, 19.041], [0.677, 10.586, 24.518], [5.853, 5.486, 20.382], [4.05, 1.339, 20.652], [0.677, 3.966, 23.028], [4.177, 9.218, 23.04], [2.876, 7.18, 15.869], [5.929, 5.381, 22.546], [4.247, 2.769, 19.293], [7.871, 3.805, 17.116], [0.138, 2.864, 17.186], [4.176, 3.965, 23.03], [7.716, 9.953, 20.963], [0.631, 1.504, 20.607], [5.928, 10.631, 22.556], [0.676, 5.332, 24.502], [7.674, 10.585, 24.517], [7.679, 5.333, 24.503], [2.427, 5.38, 22.547], [0.747, 9.451, 20.918], [9.005, 8.865, 19.072], [2.335, 5.623, 20.448], [7.674, 2.528, 24.558], [6.772, 8.132, 16.506], [7.674, 7.772, 24.561], [10.283, 7.66, 13.135], [5.925, 6.628, 24.132], [7.336, 7.737, 18.34], [4.174, 2.526, 24.561], [0.677, 9.22, 23.043], [9.595, 10.532, 20.327], [0.733, 2.961, 19.207], [2.427, 2.851, 22.745], [9.427, 8.105, 22.751], [7.676, 9.219, 23.041], [9.425, 10.632, 22.561], [5.857, 10.614, 20.488], [5.925, 8.105, 22.75], [2.426, 10.632, 22.558], [9.426, 6.626, 24.133], [9.425, 1.384, 24.142], [2.426, 6.627, 24.132], [2.372, 1.696, 18.758], [9.923, 0.984, 16.876], [0.676, 2.528, 24.557], [9.442, 5.664, 20.486], [5.926, 1.38, 24.139], [0.615, 6.67, 20.245], [2.287, 0.263, 20.351], [4.572, 9.558, 16.417], [0.716, 4.211, 20.917], [9.548, 4.316, 18.998], [4.196, 4.147, 20.912], [7.651, 4.145, 20.835], [9.425, 2.853, 22.747], [4.18, 10.584, 24.514], [4.108, 9.355, 20.895], [4.177, 5.331, 24.503], [5.773, 4.133, 18.892], [3.129, 9.755, 18.583], [9.036, 1.563, 18.966], [7.655, 3.15, 18.968], [9.427, 5.38, 22.545], [5.924, 2.852, 22.746], [7.675, 3.967, 23.028], [2.427, 8.106, 22.75], [9.732, 9.216, 16.45], [4.266, 8.097, 19.264], [2.426, 1.382, 24.14], [7.671, 6.633, 20.186], [0.676, 7.772, 24.562], [3.341, 0.406, 17.017], [4.626, 1.642, 17.51], [2.402, 7.312, 13.169], [0.418, 10.322, 18.44], [4.128, 6.705, 20.732], [8.9, 6.36, 13.246], [1.176, 6.665, 11.678], [1.084, 10.436, 12.68], [2.776, 5.696, 16.994], [9.066, 6.697, 17.69], [8.344, 1.124, 15.752], [3.888, 6.53, 13.975], [10.058, 2.061, 12.71], [5.167, 7.788, 14.492], [2.772, 6.79, 18.562], [0.678, 0.701, 15.356], [9.127, 9.884, 13.892], [0.465, 9.605, 14.272], [1.162, 8.056, 10.257], [5.619, 6.704, 18.654], [9.511, 4.804, 16.776], [-0.012, 8.379, 17.937], [7.991, 3.541, 11.909], [6.293, 1.765, 19.554]]}, "run_times": ["melt and quench of 2 cells with the learned potential PET-MAD, 64 runs (168 atoms): 2,189 to 7,628 s each on 4 vCPUs (AMD EPYC, Intel Xeon).", "r²SCAN relaxation, 128 runs (168 atoms): 124 to 956 s each on 16 vCPUs (AMD EPYC, Intel Xeon).", "HSE06 single point, 3 runs (168 atoms): 392 to 545 s each on 16 vCPUs (AMD EPYC)."]}